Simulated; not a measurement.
{"formula": "Dy2S3", "space_group": "Pnma", "property": "the gap in a hybrid made for molecules, with unscreened exchange at long range", "method": {"name": "a long-range corrected hybrid, starting from the crystal as relaxed in r²SCAN", "program": "dft", "settings": {"hybrid": "LC-wPBE"}, "run_in": "LC-ωPBE", "as_run": ["The DFT code calculated the crystal as relaxed in r²SCAN, with no atom moved, in LC-ωPBE, which has no exact exchange at short range and 100% at long range, on PBE."], "in_general": "CAM-B3LYP (Yanai et al., 2004) and LC-ωPBE (Vydrov and Scuseria, 2006) lack a crystal's screening. Spin–orbit coupling and zero-point motion are left out. Allowing for those, in our tests CAM-B3LYP's gaps were 1 to 3 eV too wide in semiconductors and main-group oxides, and LC-ωPBE's 4 to 5, reaching 5 and 7 with partly filled d shells. CAM-B3LYP was within about 1 eV in alkali halides and alkaline-earth fluorides. The DFT code gives the levels and the moments. Our own scripts find the band edges, taking levels between the k-mesh's points from a like hybrid of shorter range.", "caveats": ["The 4f electrons of Dy are held in the core, so these bands lack their levels, some of which may really lie inside a gap.", "Our PAW files hold the 4f electrons of Dy in the core, as those of a trivalent ion, so its 4f moments and levels are left out unless a method treats that shell by name."]}, "notes": ["The DFT code calculated the crystal as relaxed in r²SCAN, with no atom moved, in LC-ωPBE, which has no exact exchange at short range and 100% at long range, on PBE.", "The 4f electrons of Dy are held in the core, so these bands lack their levels, some of which may really lie inside a gap."], "structure": {"cell": {"a": 7.303, "b": 3.876, "c": 15.158}, "sites": [["Dy", "4c", 0.1392, 0.25, 0.2049], ["Dy", "4c", 0.2661, 0.25, 0.9575], ["S", "4c", 0.0105, 0.25, 0.3927], ["S", "4c", 0.1521, 0.25, 0.7816], ["S", "4c", 0.377, 0.25, 0.5679]], "relaxed_in": "r²SCAN", "starting_structure": "a measured one from the Crystallography Open Database"}, "values": {"band_gap_by_LC-ωPBE_in_eV": 6.11}, "notes_on_the_results": {"notes": ["Band gap (LC-ωPBE): 6.11 eV, indirect, from a point near k = (0.4, 0, 0) to Γ. The least direct gap is 6.14 eV, at Γ. r²SCAN's own gap is 1.03 eV, and its least direct gap is 1.07 eV. Here k is in the reciprocal axes of the conventional cell."]}, "run_times": {"this_calculation": ["LC-ωPBE single point (20 atoms, 32 k-points): 1.7 min on 32 vCPUs (AMD EPYC).", "The DFT code, double-range-separated hybrid single point with band energies (20 atoms, 32 k-points, bands at 4 k-points): 1.8 min on 32 vCPUs (AMD EPYC).", "Together these used 1.9 vCPU-hours."]}}